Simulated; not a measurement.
{"formula": "KMnAlO4", "space_group": "P2/m", "property": "magnetic ground state among collinear orders", "method": {"name": "r²SCAN+U (U = 1.7 eV on Mn)", "program": "dft", "known_error": "On oxides and halides with a U in our tests, it told rightly whether a magnet has a net moment or is an antiferromagnet in 158 of 184, missed measured ordered moments by 0.3 μB on average, and gave an order to 10 of 11 that really have none. Its competing phases and elements may have used any of our builds. Put on one zero, their energies agreed within 0.13 meV per atom in nine of ten, but about one magnetic run in fifty ended in another state."}, "notes": ["The moments are spins alone, and a site's is that within a sphere whose radius is about 0.4 of its atom's shortest bond.", "A label such as O1 counts that element's sites, in the structure's order.", "In our tests on oxides, the gap in r²SCAN with a U missed measured ones by 0.5 eV on average, and was about as often too wide as too narrow."], "caution": "Some of these results are doubtful; see the notes after them.", "values": {"magnetic_order": "antiferromagnetic", "kind_of_order_is_decided_in_this_method": true, "net_moment_μB_per_formula_unit": 0.0, "site_moments_μB": {"Mn": [2.66, -2.66], "O1": [0.03, -0.03]}, "list_of_orders": [{"order": "the ground state's order (spins opposed in none of the Mn–Mn pairs at 2.88 Å, all at 4.89 Å and all at 6.48 Å)", "energy_meV_per_magnetic_atom": -3.3}, {"order": "spins opposed in none of the Mn–Mn pairs at 2.88 Å, all at 4.89 Å and none at 6.48 Å", "energy_meV_per_magnetic_atom": -3.3}, {"order": "spins opposed in none of the Mn–Mn pairs at 2.88 Å, all at 4.89 Å and half at 6.48 Å", "energy_meV_per_magnetic_atom": -3.3}, {"order": "spins opposed in none of the Mn–Mn pairs at 2.88 Å, none at 4.89 Å and all at 6.48 Å", "energy_meV_per_magnetic_atom": -0.1}, {"order": "parallel spins", "energy_meV_per_magnetic_atom": 0}, {"order": "spins opposed in all of the Mn–Mn pairs at 2.88 Å, none at 4.89 Å and none at 6.48 Å", "energy_meV_per_magnetic_atom": 21}]}, "structure": {"cell": {"a": 4.893, "b": 2.883, "c": 6.483, "beta": 105.81}, "sites": [["K", "1a", 0, 0, 0], ["Mn", "1f", 0, 0.5, 0.5], ["Al", "1g", 0.5, 0, 0.5], ["O", "2m", 0.2213, 0, 0.6571], ["O", "2n", 0.2774, 0.5, 0.3445]], "relaxed_in": "r²SCAN+U (U = 1.7 eV on Mn)", "starting_structure": "a calculated one, made by putting other elements into a structure from the Materials Project or the Crystallography Open Database and relaxing it with the learned potential PET-OMat"}, "ground_state": {"method": "r²SCAN+U", "program": "dft", "energy_above_hull_meV_per_atom": 10}, "notes_on_the_results": {"notes": ["By their coarse meshes of k-points, the list's energies can be several meV off.", "The crystal's relaxation began in space group P-1 with 7 atoms in the primitive cell, and ended within 0.03 Å of the higher symmetry of space group P2/m.", "Spins are parallel out to 2.88 Å, and opposed in all of the Mn–Mn pairs at 4.89 Å and in all at 5.68 Å. The spins form alternating (1 0 −1) layers, 4.4 Å apart.", "This is the lowest state found from 11 collinear starts. The list's distances and energies, per Mn, are from rougher runs with fewer k-points, on the structure relaxed from parallel spins. With the two compared states relaxed and with the full k-points, this state lies 3.3 meV per Mn below parallel spins. The list leaves out further states, from +6.3 up."]}}